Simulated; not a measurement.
{"formula": "VRh5Ir6", "space_group": "Immm", "property": "Bader charges", "method": {"name": "r²SCAN, with Bader's analysis of the density", "program": "our DFT code", "known_error": "In our tests on over 100 crystals, our DFT code's and VASP's mean charges of an element differed by 0.01 e in the median, and by about 0.3 e at most, in perchlorates, where our DFT code's match a calculation with all the electrons."}, "notes": ["Sites are numbered by element in the order of the structure's list, and are given only where an element's atoms differ by 0.05 e or more.", "A Bader charge is not an oxidation state: in a salt it's usually smaller, and in an alloy it also counts how the atoms share the space.", "Our own script averages the atoms' charges, and gives any maximum of the density on a bond between two like atoms of a non-metal or metalloid to those atoms.", "Electrons between the atoms, as in an electride, count as an atom's unless the density has a maximum there.", "The values leave out spin–orbit coupling."], "structure": {"cell": {"a": 3.815, "b": 7.634, "c": 11.429}, "sites": [["V", "2a", 0, 0, 0], ["Rh", "2d", 0.5, 0, 0.5], ["Rh", "4i", 0, 0, 0.336], ["Rh", "4j", 0.5, 0, 0.1624], ["Ir", "4h", 0, 0.2554, 0.5], ["Ir", "8l", 0, 0.2471, 0.1655]], "relaxed_in": "r²SCAN", "starting_structure": "a calculated one from the Alexandria database"}, "values": {"mean_charges_e": {"V": 1.37, "Rh": 0.04, "Ir": -0.26}, "charges_of_unlike_sites_e": {"Rh1": 0.13, "Rh2": 0.08, "Rh3": -0.05}, "mean_basin_volumes_Å3": {"V": 8.5, "Rh": 13.2, "Ir": 15.3}}, "ground_state": {"method": "r²SCAN", "program": "our DFT code", "energy_above_hull_meV_per_atom": 32, "magnetic_order": "none"}, "run_times": {"this_property": ["Our DFT code, r²SCAN single point with Bader charges (12 atoms, 540 k-points): 38 s on 4 vCPUs (AMD EPYC)."]}}